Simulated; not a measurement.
{"formula": "K2BiMoO4(PO4)", "space_group": "Ibca", "property": "electronic permittivity and Born charges", "method": {"name": "HSE06 perturbation theory, with the ions held, on the structure from r²SCAN", "program": "dft", "known_error": "In our tests of HSE06 on 19 crystals without moments, the electronic permittivity was typically 2% from the measured one, and at worst 35% too low."}, "notes": ["The indices and the reflectance, at normal incidence, hold well below the gap and above the vibrations, and the polarisability is by Clausius and Mossotti's relation. A single permittivity is a mean over directions, and the single index and the reflectance follow from the mean electronic permittivity. The principal indices are listed lowest first, and the birefringence is their spread.", "Tensors have x along a and y in the plane of a and b, and a Born tensor is that of the atom at its site's listed position, with a row for each direction of the field. An element's sites are numbered in the structure's order.", "The structure's stability wasn't tested in HSE06.", "The values leave out spin–orbit coupling.", "The remaining notes are on the crystal's structure and ground state.", "With spin–orbit coupling a gap in r²SCAN is usually too narrow, so it needn't be nearer the real one than the gap without."], "caution": "Some of these results are doubtful; see the notes after them.", "structure": {"cell": {"a": 7.055, "b": 12.471, "c": 19.731}, "sites": [["K", "16f", 0.0329, 0.08, 0.1553], ["Bi", "8d", 0.25, 0.3292, 0], ["Mo", "8e", 0, 0.25, 0.3317], ["P", "8d", 0.25, 0.0724, 0], ["O", "16f", 0.0582, 0.1384, 0.7818], ["O", "16f", 0.0811, 0.15, 0.0114], ["O", "16f", 0.2032, 0.2188, 0.3825], ["O", "16f", 0.2227, 0.0005, 0.5619]], "relaxed_in": "r²SCAN", "starting_structure": "a calculated one from the Materials Project"}, "values": {"electronic_permittivity": 2.96, "refractive_index": 1.72, "principal_refractive_indices": [1.699, 1.726, 1.735], "birefringence": 0.036, "reflectance_below_the_gap": 0.07, "electronic_polarisability_Å3_per_formula_unit": 20.5, "electronic_permittivity_tensor": [[2.98, 0, 0], [0, 3.01, 0], [0, 0, 2.89]], "born_charges_e": [{"site": "K", "mean": 1.28, "tensor": [[1.21, 0.01, 0.04], [0.01, 1.22, 0.15], [-0.08, 0.19, 1.41]]}, {"site": "Bi", "mean": 4.91, "tensor": [[5.25, 0, 1.12], [0, 5.42, 0], [0.26, 0, 4.06]]}, {"site": "Mo", "mean": 3.89, "tensor": [[4.1, -0.11, 0], [-0.19, 3.35, 0], [0, 0, 4.21]]}, {"site": "P", "mean": 3.44, "tensor": [[3.5, 0, -0.22], [0, 4.84, 0], [-0.03, 0, 1.97]]}, {"site": "O1", "mean": -1.5, "tensor": [[-0.83, 0.31, 0.21], [0.32, -1.89, -0.82], [0.31, -1.29, -1.77]]}, {"site": "O2", "mean": -2.24, "tensor": [[-3.43, 0.51, 0.06], [0.58, -2.52, 0], [0.05, 0.02, -0.76]]}, {"site": "O3", "mean": -1.89, "tensor": [[-2.25, 0.57, -1.56], [0.53, -0.88, 0.66], [-1.31, 0.58, -2.55]]}, {"site": "O4", "mean": -1.77, "tensor": [[-1.13, 0.16, 0.06], [0.09, -2.73, -0.26], [0.08, 0.1, -1.44]]}]}, "ground_state": {"method": "r²SCAN", "program": "dft", "energy_above_hull_meV_per_atom": 0, "magnetic_order": "none"}, "notes_on_the_results": {"notes": ["Those differ slightly, which adds to the error of any difference between the runs, and can by itself fail a check.", "The field's k-mesh was a little too coarse. So HSE06's response is corrected by two thirds of the change that r²SCAN shows from that mesh to a converged one, since HSE06's electronic permittivity changed by about that share in our tests. Uncorrected, the mean electronic permittivity is 2.94.", "The remaining notes are on the crystal's structure and ground state.", "The ground state's band edges weren't searched for again with spin–orbit coupling, so its gap with that may be too wide.", "Without spin–orbit coupling, a wide gap in r²SCAN of an oxide of Bi is typically within about 10% of the measured edge of absorption."]}, "run_times": {"this_property": ["HSE06 single point (52 atoms, 4 k-points): 41 s on 16 vCPUs (Intel Xeon).", "HSE06 DFPT permittivity and Born charges with their ground state (52 atoms, 4 k-points): 21 min on 32 vCPUs (Intel Xeon).", "r²SCAN DFPT permittivity and Born charges with their ground state (52 atoms, 4 k-points): 6.9 min on 16 vCPUs (Intel Xeon).", "r²SCAN DFPT permittivity and Born charges with their ground state (52 atoms, 16 k-points, further k-points of its own for the field's response): 49 s on 16 vCPUs (Intel Xeon).", "Together these used 13 vCPU-hours."]}}